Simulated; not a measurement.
{"formula": "IrPSe", "space_group": "P2_13", "property": "relaxed structure and formation energy", "method": {"name": "r²SCAN", "program": "our DFT code", "known_error": "On compounds other than oxides and halides in our tests, it missed measured formation enthalpies by 0.06 eV per atom and volumes by 1.6% on average. Its competing phases and elements may have used any of our builds. Put on one zero, their energies agreed within 0.13 meV per atom in nine of ten, but about one magnetic run in fifty ended in another state."}, "notes": ["A learned potential took the relaxation's first steps, and DFT finished it. No distortion of lower symmetry was looked for, except any that an order of spins or orbitals brings, so the crystal may be unstable against one.", "The values with spin–orbit coupling rest on a further run, with no atom moved. All the others leave it out. In our tests on six compounds, our DFT code and VASP differed by 0.01 eV per atom on average in the coupling's effect on the formation energy.", "The hull is built from a list of measured and predicted phases of these elements, in the same method. Most of those were relaxed by a learned potential and then loosely by DFT, which in a few left the potential's cell as it was.", "In our tests the cohesive energies of 22 transition metals missed by 0.4 eV per atom on average, and a compound carries its elements' errors in proportion.", "The formation energy is relative to fcc Ir, black P (measured enthalpies usually start from red P or else from white P, which lies higher) and trigonal Se.", "The gap in r²SCAN is typically 20 to 30% too narrow, by our tests."], "values": {"formation_energy_eV_per_atom": -0.741, "energy_above_hull_meV_per_atom": 18, "cohesive_energy_eV_per_atom": 5.09, "band_gap_eV": 1.74, "gap_is_direct": false, "least_direct_gap_eV": 2.24, "density_g_per_cm3": 10.13, "volume_Å3_per_atom": 16.51, "magnetic_order": "none", "formation_energy_with_spin_orbit_eV_per_atom": -0.729, "band_gap_with_spin_orbit_eV": 1.7, "least_direct_gap_with_spin_orbit_eV": 2.21, "dimensions_of_bonding": 3, "is_polar": false, "nearest_neighbours_Å": {"P–Se": 2.32, "Ir–P": 2.36}, "neighbours": {"Ir": "3 P at 2.36 Å and 3 Se at 2.52 Å [IrP₃Se₃ octahedron, angles 85 to 98°]", "P": "1 Se at 2.32 Å and 3 Ir at 2.36 Å", "Se": "1 P at 2.32 Å and 3 Ir at 2.52 Å"}, "lowest_mixture_of_other_formulas": [{"formula": "IrP2", "space_group": "P2_1/c", "share_of_atoms": 0.5, "formation_energy_eV_per_atom": -0.829, "structure_is_from": "the Materials Project"}, {"formula": "IrSe2", "space_group": "Pnma", "share_of_atoms": 0.5, "formation_energy_eV_per_atom": -0.416, "structure_is_from": "the Materials Project"}], "energy_above_that_mixture_meV_per_atom": -119}, "measured": ["Measured: density 10.3 g/cm³ (pyrite type, 298 K, ordered, X-ray density)."], "structure": {"cell": {"a": 5.83}, "sites": [["Ir", "4a", 0.2642, 0.2642, 0.2642], ["P", "4a", 0.8649, 0.8649, 0.8649], ["Se", "4a", 0.6348, 0.6348, 0.6348]], "relaxed_in": "r²SCAN", "before_relaxation": {"source": "a calculated one, made by putting other elements into a structure from the Materials Project or the Crystallography Open Database and relaxing it with the learned potential PET-OMat", "space_group": "P2_13", "cell": {"a": 5.854}, "sites": [["Ir", "4a", 0.2647, 0.2647, 0.2647], ["P", "4a", 0.8667, 0.8667, 0.8667], ["Se", "4a", 0.635, 0.635, 0.635]]}}, "notes_on_the_results": {"notes": ["Through its 3 Se, Ir shares corners with 6 Ir (Ir–Se–Ir 115°). That count leaves out P.", "The crystal lies 18 meV per atom above another structure of this formula, one from our own calculations in space group Pca2_1. That structure has a formation energy of −0.759 eV per atom and 16.6 Å³ per atom, and is listed with 12 atoms in its primitive cell. On its own mesh of k-points, that structure's gap is 1.6 eV in r²SCAN.", "The relaxed crystal is itself among the listed phases, one built by analogy with a form of RhPSe.", "No moments survive from a start with parallel spins.", "The band gap is indirect, from a point near k = (0.4, 0.4, 0) to Γ. The least direct gap lies at a point near k = (0.37, 0.33, 0). Here k is in the reciprocal axes of the conventional cell."]}, "run_times": {"relaxation_and_ground_state": ["The learned potential PET-MAD, first guess at the structure, which DFT may not use (12 atoms): 12 s on 4 vCPUs (AMD EPYC).", "Our DFT code, r²SCAN single point, 3 runs (12 atoms): from 7 s (32 k-points) to 14 s (250 k-points) on 4 vCPUs (AMD EPYC), summing to 33 s.", "Our DFT code, r²SCAN relaxation (12 atoms, 54 k-points, 5 steps): 14 s on 4 vCPUs (AMD EPYC).", "Our DFT code, r²SCAN single point with band energies, 2 runs (12 atoms, 54 k-points): 9 s (bands at 13 k-points) and 16 s (bands at 32 k-points) on 4 vCPUs (AMD EPYC).", "Our DFT code, r²SCAN+SOC single point with band energies, 2 runs (12 atoms, 32 k-points, bands at 12 k-points): 8 to 14 s each on 16 vCPUs (AMD EPYC).", "Together these used 11 vCPU-minutes."]}}